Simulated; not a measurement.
{"formula": "Mn2AlO4", "space_group": "Pnma", "property": "band gap", "method": {"name": "HSE06, without phonons or spin–orbit coupling", "program": "dft", "known_error": "In our tests on 44 magnetic insulators of 3d metals, HSE06 missed the measured gap, mostly an edge of absorption, by 0.7 eV on average, and was usually too wide."}, "notes": ["HSE06's band edges were sought on its k-mesh, at points where the ground state's bands lie at or near their edges, and where its own levels pointed to a narrower gap. So a place that symmetry doesn't fix is usually taken from those bands, and is only rough.", "Coordinates of k are in the reciprocal axes of the conventional cell.", "The remaining notes are on the crystal's structure and ground state.", "r²SCAN+U can choose the wrong magnetic order, or give one to a crystal that really has none."], "structure": {"cell": {"a": 10.249, "b": 6.226, "c": 4.915}, "sites": [["Mn", "4a", 0, 0, 0], ["Mn", "4c", 0.2213, 0.25, 0.4653], ["Al", "4c", 0.4106, 0.25, 0.9195], ["O", "4c", 0.0651, 0.25, 0.7572], ["O", "4c", 0.407, 0.25, 0.268], ["O", "8d", 0.1491, 0.5204, 0.2448]], "relaxed_in": "r²SCAN+U (U = 1.7 eV on Mn)", "starting_structure": "a calculated one from the Materials Project"}, "values": {"band_gap_eV": 1.81, "gap_type": "indirect", "valence_top_at": "near k = (0.5, 0.37, 0.5)", "conduction_bottom_at": "zone-boundary point k = (0.5, 0, 0.5)", "least_direct_gap_eV": 1.87, "least_direct_gap_at": "zone-boundary point k = (0, 0, 0.5)", "sizes_of_the_largest_moments_within_atomic_spheres_μB": {"Mn": 4.22}}, "ground_state": {"method": "r²SCAN+U", "program": "dft", "energy_above_hull_meV_per_atom": 95, "band_gap_eV": 0.66, "magnetic_order": "antiferromagnetic"}, "notes_on_the_results": {"notes": ["The remaining notes are on the crystal's structure and ground state.", "Another structure of this formula, one built by analogy in space group Imma, lies 74 meV per atom below the crystal."]}, "run_times": {"this_property": ["HSE06 single point with band energies (28 atoms, 30 k-points, bands at 11 k-points, spin-polarised): 91 s on 16 vCPUs (AMD EPYC)."]}}